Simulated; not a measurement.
{"formula": "Ba3PaO6", "space_group": "R-3", "property": "orbital make-up of the electronic states", "method": {"name": "r²SCAN, with Löwdin's projections of the states", "program": "our DFT code", "known_error": "In our tests on 61 crystals, our DFT code and VASP agreed within 0.05 eV on a centre and 1 point on a share nine times in ten, but another choice of orbitals often changes a share by 10 to 60% of itself, and typically moves a centre by 0.1 eV, or by 0.3 for an early metal's d and 0.7 for a metal's p."}, "notes": ["Our DFT code projects the states on free atoms' orbitals, made orthogonal by Löwdin's method, and our own script averages over energy, so counts and shares are approximate.", "A shell's centre is the mean energy of the middle 80% of its filled states, over all its element's atoms, and its marks are the means around their 10% and 90% points. Its count includes its share of the bonds, so a formally empty shell has one too.", "What a shell has below the lowest energy that is counted, as in the 2s bands of N, O and F, is left out, so its count can be short.", "Energies are from the Fermi level, and states are counted down to −12 eV, or −17 for Ba 5p. A shell may have gaps between its marks, so its centre is a mean and needn't be a level. Weight in a distant band can pull a mark far out, and the centre too.", "In reality the 5f states of Pa are much changed by spin–orbit coupling and by correlation, which are left out, so their figures are only a rough guide.", "Densities of states are of both spins, and are converged to about 5%, except beside narrow peaks and in dips. Those at the Fermi level are averaged over about 0.1 eV, so beside a steep edge they take in its tail.", "The rest of the states lies in shells that aren't named, such as most elements' outer s, or in no orbital, as between the atoms. Most metals' empty p shells aren't projected on, so their neighbours' counts and shares take in part of that weight.", "The empty d shell of Ba is projected on for the shares, and not for the counts.", "The d shells of Ba and Pa are wide enough to take in part of the neighbours' states, so their weight in the filled states and at the Fermi level can be too high.", "These states are calculated without spin–orbit coupling, which would split Ba 5p.", "The remaining notes are on the crystal's structure and ground state.", "Few compounds of Pa have been made, so a missing competing phase is likelier than usual.", "The ground state's two gaps alone don't show whether spin–orbit coupling has inverted the bands.", "Without a U, r²SCAN can turn an insulating oxide or halide with moments into a metal.", "r²SCAN can give a metal moments that are too large, or that the real one lacks, and can choose the wrong order."], "caution": "The crystal's structure or ground state is in some doubt; see the notes after the results.", "values": {"filled_shells": {"Ba 5p": {"electrons_per_atom": 5.9, "centre_eV": -10.52, "lower_mark_eV": -10.8, "upper_mark_eV": -9.6}, "Pa 6d": {"electrons_per_atom": 1.7, "centre_eV": -2.42, "lower_mark_eV": -4.1, "upper_mark_eV": -1.9}, "Pa 5f": {"electrons_per_atom": 1.6, "centre_eV": -1.33, "lower_mark_eV": -1.9, "upper_mark_eV": -0.5}, "O 2p": {"electrons_per_atom": 5.0, "centre_eV": -1.45, "lower_mark_eV": -2.7, "upper_mark_eV": -0.4}}, "states_at_the_fermi_level_per_eV_per_atom": 0.44, "mean_states_per_eV_per_atom_in_ranges_from_the_fermi_level": {"−1.5 to 0 eV": 1.19, "−0.3 to 0 eV": 0.43, "0 to 0.3 eV": 0.33, "0 to 1.5 eV": 0.067}, "shares_at_the_fermi_level_percent": {"O 2p": 78, "Ba 5d": 6, "Pa 5f": 6, "the rest": 10}, "states_at_the_fermi_level_per_eV_per_atom_of_its_element": {"Ba 5d": 0.09, "Pa 6d": 0.004, "Pa 5f": 0.26, "O 2p": 0.57}}, "structure": {"cell": {"a": 10.623, "c": 12.664}, "sites": [["Ba", "18f", 0.034, 0.2667, 0.215], ["Pa", "3a", 0, 0, 0], ["Pa", "3b", 0, 0, 0.5], ["O", "18f", 0.0237, 0.1678, 0.8927], ["O", "18f", 0.0269, 0.1868, 0.4123]], "relaxed_in": "r²SCAN", "starting_structure": "a calculated one from the Alexandria database"}, "ground_state": {"method": "r²SCAN", "program": "our DFT code", "energy_above_hull_meV_per_atom": 74, "magnetic_order": "ferromagnetic", "kind_of_order_is_decided_in_this_method": false}, "notes_on_the_results": {"notes": ["Within 1.5 eV of the Fermi level the density of states, per eV and atom and averaged over about 0.1 eV, is highest (2.00) at the lower end of that range. Within 1.5 eV of the Fermi level it is lowest (0.000) at the upper end of that range.", "The remaining notes are on the crystal's structure and ground state.", "The magnetic order is undecided, since a rougher run with opposed spins, which are slight within the atomic spheres, ended near or below parallel spins and wasn't followed up."]}, "run_times": {"this_property": ["Our DFT code, r²SCAN single point with density of states, 2 runs (20 atoms, 5×5×5 k-mesh, 9×9×9 k-mesh for the density of states, spin-polarised): 2.3 to 3.0 min each on 16 vCPUs (Intel Xeon).", "Of these, the runs added for the analysis of the shells (methods run: r²SCAN) used 48 vCPU-minutes.", "Of these, the runs added for the analysis of the Fermi level (methods run: r²SCAN) used 37 vCPU-minutes.", "A calculation may also rest on runs that weren't added for it."]}}